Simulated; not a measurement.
{"formula": "Zr3TlIn2", "space_group": "P4/mmm", "property": "plasma frequency and Fermi velocity", "method": {"name": "r²SCAN", "program": "The DFT code and BoltzTraP2 26.3.1", "known_error": "In our tests on 28 metals, its plasma frequencies missed the measured ones by 13% in the median and were mostly too high, most of all in the magnets Fe and FeSn, at 1.7 and 2.6 times the measured."}, "notes": ["BoltzTraP2 interpolated the bands from 162 irreducible k-points. The sums over the Fermi surface are at 300 K, without spin–orbit coupling. The plasma frequency is Drude's, unscreened. All electrons are taken to have one mean free path λ, which isn't calculated. Correlations that make electrons heavier are left out."], "values": {"plasma_frequency_eV": 4.84, "rms_fermi_velocity_1e5_m_per_s": 5.87, "resistivity_times_mean_free_path_1e-16_ohm_m2": 13.0, "lowest_plasma_frequency_eV": 3.23, "highest_plasma_frequency_eV": 5.47, "resistivity_times_mean_free_path_along_best_axis_1e-16_ohm_m2": 10.5, "resistivity_times_mean_free_path_along_worst_axis_1e-16_ohm_m2": 25.2}, "structure": {"cell": {"a": 3.166, "c": 13.258}, "sites": [["Zr", "1a", 0, 0, 0], ["Zr", "2g", 0, 0, 0.3304], ["Tl", "1d", 0.5, 0.5, 0.5], ["In", "2h", 0.5, 0.5, 0.1659]], "relaxed_in": "r²SCAN", "starting_structure": "a calculated one from the Alexandria database"}, "ground_state": {"method": "r²SCAN", "program": "dft", "energy_above_hull_meV_per_atom": 1, "magnetic_order": "none"}, "notes_on_the_results": {"notes": ["The plasma frequency is 5.47 eV in the ab plane and 3.23 along c, with a root mean square of 4.84. On their own k-mesh, these sums have 0.57 states per eV and atom at the Fermi level.", "The resistivity times λ is 10.5 × 10⁻¹⁶ Ω m² in the ab plane and 25.2 along c, with a harmonic mean of 13.0."]}, "run_times": {"this_property": ["r²SCAN single point with band energies, 2 runs (6 atoms, 324 k-points): 14 s (bands at 162 k-points) and 19 s (bands at 77 k-points) on 4 vCPUs (Intel Xeon).", "r²SCAN single point with band energies (6 atoms, 324 k-points, bands at 320 k-points): 9 s on 16 vCPUs (Intel Xeon).", "BoltzTraP2, band interpolation and Boltzmann transport, 2 runs (6 atoms, 6 bands): 8 s (162 irreducible k-points) and 10 s (77 irreducible k-points) on 4 vCPUs (Intel Xeon).", "Together these used 5.8 vCPU-minutes."]}}